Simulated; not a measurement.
{"formula": "C12H16K2MgN12O16", "space_group": "C2/m", "property": "Bader charges", "method": {"name": "r²SCAN+rVV10, with Bader's analysis of the density", "program": "our DFT code", "known_error": "In our tests on over 100 crystals, our DFT code's and VASP's mean charges of an element differed by 0.01 e in the median, and by about 0.3 e at most, in perchlorates, where our DFT code's match a calculation with all the electrons."}, "notes": ["Sites are numbered by element in the order of the structure's list, and are given only where an element's atoms differ by 0.05 e or more.", "A Bader charge is not an oxidation state: in a salt it's usually smaller, and in an alloy it also counts how the atoms share the space.", "Our own script averages the atoms' charges, and gives any maximum of the density on a bond between two like atoms of a non-metal or metalloid to those atoms.", "The remaining notes are on the crystal's structure and ground state.", "The gap in r²SCAN+rVV10 is typically 20 to 30% too narrow, by our tests."], "structure": {"cell": {"a": 11.67, "b": 15.936, "c": 6.765, "beta": 117.37}, "sites": [["K", "4i", 0.3547, 0, 0.1316], ["Mg", "2a", 0, 0, 0], ["C", "4g", 0, 0.3165, 0], ["C", "4h", 0, 0.317, 0.5], ["C", "8j", 0.1022, 0.1836, 0.5091], ["C", "8j", 0.104, 0.1825, 0.0151], ["O", "4g", 0, 0.3933, 0], ["O", "4h", 0, 0.3938, 0.5], ["O", "4i", 0.0902, 0, 0.7917], ["O", "4i", 0.1752, 0, 0.2948], ["O", "8j", 0.1985, 0.1472, 0.5162], ["O", "8j", 0.2023, 0.1473, 0.0297], ["N", "4g", 0, 0.1394, 0], ["N", "4h", 0, 0.1409, 0.5], ["N", "8j", 0.101, 0.2701, 0.5107], ["N", "8j", 0.1011, 0.2695, 0.0128], ["H", "8j", 0.0637, 0.049, 0.6926], ["H", "8j", 0.1782, 0.302, 0.5103], ["H", "8j", 0.1788, 0.3007, 0.0129], ["H", "8j", 0.1874, 0.0495, 0.3889]], "relaxed_in": "r²SCAN+rVV10", "starting_structure": "a measured one from the Crystallography Open Database"}, "values": {"mean_charges_e": {"K": 0.91, "Mg": 1.77, "C": 1.96, "O": -1.27, "N": -1.35, "H": 0.58}, "charges_of_unlike_sites_e": {"C1": 2.02, "C2": 2.02, "C3": 1.94, "C4": 1.93, "O1": -1.25, "O2": -1.25, "O3": -1.29, "O4": -1.31, "O5": -1.26, "O6": -1.26, "H1": 0.62, "H2": 0.54, "H3": 0.54, "H4": 0.64}, "mean_basin_volumes_Å3": {"K": 19.7, "Mg": 4.9, "C": 3.8, "O": 16.9, "N": 12.6, "H": 1.9}}, "ground_state": {"method": "r²SCAN+rVV10", "program": "our DFT code", "energy_above_hull_meV_per_atom": 2, "magnetic_order": "none"}, "notes_on_the_results": {"notes": ["The basins leave out 3% of the cell, where the density is under 0.001 electrons per bohr³."]}, "run_times": {"this_property": ["Our DFT code, r²SCAN+rVV10 single point with Bader charges (59 atoms, 80 k-points): 39 s on 16 vCPUs (AMD EPYC)."]}}